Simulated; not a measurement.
{"what": "Modifying a surface, as before an etch: added F, on bare Ge(100), with buckled dimers (p(2×2))", "coverage": "4 F atoms in the cell, which is 3.1 per nm², or 1/2 for each (1×1) cell of the unreconstructed face", "series": "The coverage changes, through 2, 4, 6, 8, 10, 12, 16 and 20 in the cell.", "method": "Plane-wave PAW DFT in our DFT code, with a smooth cutoff centred on 570 eV, a Γ-centred 3×3 mesh, a dipole correction, and Gaussian smearing of 0.02 eV, extrapolated to zero. Slabs and gases were relaxed in r²SCAN+rVV10. RPBE, rev-vdW-DF2 and HSE06 are single points on the r²SCAN+rVV10 structures and lattice, and of those only rev-vdW-DF2 has dispersion. The cell keeps the untreated lattice, so a modified layer can be strained. Energies have no zero-point, thermal or spin–orbit terms, and none is a barrier. Each slab's energy had a search for lower electronic states, spin-polarised ones included (a lighter one in HSE06). Each gas is the lowest of a few shapes, in each functional's own lowest spin, which needn't be the measured ground state.", "starting_surface": "Ge₅₆H₁₆, over 128.0 Å². The slab was cut from the bulk crystal, with 7 atomic layers and an H-capped back. The lowest 2 layers and their H are held. The p(2×2) buckling stands in for the real face's closely related c(4×2).", "search": "Basin hopping with short anneals, on the learned potentials PET-MAD-XS and PET-MAD-S (1.6), which have no spin, tried 5,568 structures, with the added atoms on the surface, in its bonds and beneath it. The lowest structures on like materials and with other added elements were also tried here, first on a learned potential. The structure shown was missed by this coverage's own search, and made from the lowest with another element in the added one's place. The surface's own atoms could move, but none was added or lost. A structure didn't count if a molecule had come off, if two like added atoms had bonded, if one lay among the held atoms, or if it stood over 6 Å above the starting top. DFT calculated 17 of them and relaxed 12, with PET-MAD-S choosing the optimiser's steps. The lowest in this cell needn't be the real surface's form, nor one that it can reach.", "known_errors": "This kind's check against measurements passed for structures, and missed for energies and levels. In r²SCAN+rVV10, 25 bond lengths of adatoms on metals, Si and Ge were off by a mean 1.3% (0.03 Å), and the commonest site was right in all 30 layers, though for I on Ni(100) the lowest structure was a rebuilt one, and not the measured overlayer. It overbound H, O, Cl and I on metals by a mean 12% of the bond to the free atom (0.41 eV in 14 cases, against a mark of 8%), and by 28% in the four with a halogen. On those 14, rev-vdW-DF2 erred by 12% and RPBE by 5%. They take the lowest calculated coverage, which can be below the measured one. In r²SCAN+rVV10, eight changes of a work function, ionisation energy or electron affinity were off by a mean 38% (0.51 eV, against a mark of 25%), and 11 of 12 measured signs were right. The largest error was 87% (2.6 eV), for O on diamond, where the search found a rebuilt layer that the real surface needn't have. No binding energy was checked on a semiconductor. Against nine measured enthalpies of reactions among main-group gases, the bare electronic energies were off by a mean 2% (0.16 eV) in r²SCAN+rVV10, 8% in RPBE, 5% in rev-vdW-DF2 and 2% in HSE06. Against four of tungsten's fluorides, which also lack spin–orbit coupling, r²SCAN+rVV10 overbound by a mean 7% (0.9 eV). Removal energies haven't been checked against measurements, and aren't etch rates. They can jump by several eV between coverages, with how well the hole heals. Of about 1,600 whose remaining atoms another calculation also reached, a fifth were over 10% lower with the rest in its lowest known form. RPBE's removal energies can be far below the others'. In one test each on Si, TiN and HfO₂, relaxing the slabs in RPBE at its own volume raised them by 1, 5 and 19% (up to 0.65 eV), which closed under a fifth of that difference. A second search, twice as hard and from another seed, ended over 0.05 eV a cell above or below the first in 3 of 78 plain overlayers, and in 33 of 76 rebuilt layers. Those 33 differed by a median 3% of the mean reaction energy (0.04 eV), and four by over 10%. On the same structures and one k-point, VASP differed from our DFT code by a mean 0.7% in both 173 reaction energies (0.01 eV) and 100 removal energies (0.03 eV).", "lowest_structure_in_r²SCAN+rVV10": "The added atoms lie on the surface, and break none of its back bonds.", "reaction_energies_eV (negative is downhill)": [{"reaction": "1/2 F₂(g) → F(surface)", "mean_from_the_starting_surface": {"r²SCAN+rVV10": -3.79, "RPBE": -3.36, "rev-vdW-DF2": -3.51, "HSE06": -3.69}, "methods_on_its_sign": "they agree", "mean_from_2_to_4_in_the_cell": {"r²SCAN+rVV10": -3.77, "RPBE": -3.34, "rev-vdW-DF2": -3.48, "HSE06": -3.67}}, {"reaction": "F(g) → F(surface)", "mean_from_the_starting_surface": {"r²SCAN+rVV10": -4.65, "RPBE": -4.34, "rev-vdW-DF2": -4.69, "HSE06": -4.46}, "methods_on_its_sign": "they agree"}, {"reaction": "HF(g) → F(surface) + 1/2 H₂(g)", "mean_from_the_starting_surface": {"r²SCAN+rVV10": -0.98, "RPBE": -0.66, "rev-vdW-DF2": -0.8, "HSE06": -0.78}, "methods_on_its_sign": "they agree"}], "taking_off_an_atom": {"about": "The energy to take one atom of the surface into the gas, alone or with ligands from within 5 Å. PET-MAD-S ranked up to 12 unlike atoms that have enough within that reach, mostly with only their own and the nearest others, and DFT relaxed what the easiest of those left behind. That had no further search, so each value is an upper bound on its reaction's energy in this cell. A lone atom was taken from a modified site. Bonds and moves are net changes, since a like atom can drop into the hole. Only these products were tried.", "from_this_surface": [{"leaves_as": "GeF(g)", "its_unpaired_electrons_in_r²SCAN+rVV10": 1, "energy_eV": {"r²SCAN+rVV10": 4.47, "RPBE": 3.3, "rev-vdW-DF2": 3.69, "HSE06": 4.37}, "methods_on_the_sign": "they agree", "bonds_cut": {"Ge–Ge": 3}, "its_ligands": "It had 1 of its 1 ligand already.", "atoms_tried": 7, "largest_move_of_the_rest_Å": 2.03, "with_the_rest_in_its_lowest_known_form": {"about": "Another calculation reached a lower structure of the remaining atoms, by taking GeF off the surface with added F (4 in the cell), in another structure of that surface. Getting there from this one may take several hops, which weren't calculated.", "energy_eV": {"r²SCAN+rVV10": 4.22, "RPBE": 3.04, "rev-vdW-DF2": 3.4, "HSE06": 4.1}, "doubts": ["Some of these results are doubtful; see the notes after them."], "notes_on_the_results": {"doubts": ["It has little or no gap in r²SCAN+rVV10, and the mesh was chosen for a slab with one."]}}}, {"leaves_as": "GeF₂(g)", "its_unpaired_electrons_in_r²SCAN+rVV10": 0, "energy_eV": {"r²SCAN+rVV10": 3.07, "RPBE": 1.72, "rev-vdW-DF2": 2.16, "HSE06": 2.77}, "methods_on_the_sign": "they agree", "bonds_cut": {"Ge–Ge": 3, "Ge–F": 1}, "its_ligands": "It had 1 of its 2 ligands, and took 1 from other atoms.", "atoms_tried": 4, "largest_move_of_the_rest_Å": 0.46}], "from_the_starting_surface": [{"leaves_as": "Ge(g)", "its_unpaired_electrons_in_r²SCAN+rVV10": 2, "energy_eV": {"r²SCAN+rVV10": 5.17, "RPBE": 4.04, "rev-vdW-DF2": 4.58, "HSE06": 4.93}, "methods_on_the_sign": "they agree", "bonds_cut": {"Ge–Ge": 3}, "atoms_tried": 4, "largest_move_of_the_rest_Å": 0.74}]}, "the_modified_layer": {"about": "All in r²SCAN+rVV10, as means over each group. For the surface's own atoms, two numbers are the values before and after the modification. Bonds are judged by distance. A back bond joins two of the starting surface's atoms, other than H and terminal groups, and counts as broken once it's 25% longer or another atom has gone into it. ICOHP (more negative for a stronger covalent bond, and not a bond energy) and the bond order ICOBI come from our DFT code's own, still provisional projection, and compare only between bonds of the same elements. Bader's charges are left out where their basins are in doubt. Löwdin's depend on the projection, and show only trends.", "added_atoms": [{"atoms": "4 F, bonded to 1 Ge", "height_over_those_Å": 1.64, "Bader_charge_e": -0.71, "Löwdin_charge_e": -0.47, "F–Ge": {"length_Å": 1.747, "ICOHP_eV": -6.89, "ICOBI": 0.68}}], "lowest_and_highest_added_atom_over_the_starting_top_Å": [1.18, 1.18], "mean_distance_to_the_nearest_like_added_atom_Å": {"F": 3.73}, "the_surface's_atoms": [{"atoms": "4 Ge, bonded to 1 F of the added atoms", "rise_Å": -0.04, "Bader_charge_e": [0.07, 0.69], "change_of_Löwdin_charge_e": 0.53, "back_bonds_an_atom": {"before": 3.0, "kept": 3.0}, "kept_back_bonds": {"to": "Ge", "length_Å": [2.5, 2.478], "ICOHP_eV": [-4.86, -5.07], "ICOBI": [0.904, 0.832]}}], "broken_back_bonds_in_the_cell": 0}, "levels_eV": {"about": "The edges are the highest filled and lowest empty levels on the mesh, from the vacuum over the top face. The whole slab's are often states of its untreated back, so the upper half's take only levels with a third or more of their weight above about the starting slab's middle, and can jump by 1 eV or more as a level crosses that share. They are a thin slab's, which may be surface states, and aren't the bulk's ionisation energy or electron affinity.", "edges": {"r²SCAN+rVV10": {"before": {"whole_slab": [-4.97, -4.65], "upper_half": [-4.97, -4.65]}, "after": {"whole_slab": [-6.12, -5.38], "upper_half": [-6.12, -5.38]}}, "HSE06": {"before": {"whole_slab": [-5.07, -4.41], "upper_half": [-5.07, -4.41]}, "after": {"whole_slab": [-6.31, -5.21], "upper_half": [-6.31, -5.21]}}}, "rise_of_the_vacuum_level_over_the_held_atoms'_potential": {"r²SCAN+rVV10": 1.12, "RPBE": 1.11, "rev-vdW-DF2": 1.14, "HSE06": 1.21}}, "other_structures": {"others_that_r²SCAN+rVV10_relaxed_to_within_0.01_to_0.2_eV_a_cell": 3}, "structure": {"about": "Relaxed in r²SCAN+rVV10, in Cartesian Å, and without its 48 deepest atoms.", "cell": [[11.313, 0.0, 0.0], [0.0, 11.313, 0.0], [0.0, 0.0, 29.0]], "added": ["F 5.76 5.59 12.86", "F 5.55 0.06 12.86", "F 2.89 2.67 12.86", "F 8.42 2.98 12.86"], "others": ["Ge 2.45 8.90 11.73", "Ge 8.87 8.07 11.73", "Ge 7.94 3.39 11.23", "Ge 3.37 2.26 11.23", "Ge 6.18 5.20 11.21", "Ge 5.13 0.45 11.21", "Ge 0.69 10.52 10.90", "Ge 10.62 6.45 10.90", "Ge 1.47 7.24 10.10", "Ge 9.85 9.73 10.10", "Ge 7.24 7.10 10.06", "Ge 4.08 9.87 10.06", "Ge 4.29 4.19 10.02", "Ge 7.03 1.46 10.02", "Ge 1.45 1.34 10.01", "Ge 9.86 4.31 10.01", "Ge 5.66 8.48 8.74", "Ge 2.81 5.67 8.71", "Ge 8.50 11.30 8.71", "Ge 0.00 2.83 8.67", "Ge 0.00 8.48 8.50", "Ge 5.66 2.83 8.48", "Ge 8.46 5.68 8.47", "Ge 2.86 11.29 8.47"]}, "run_times": ["r²SCAN+rVV10 relaxation of the starting surface in our DFT code, with other functionals' single points (72 atoms): 644 s on 16 vCPUs (AMD EPYC).", "r²SCAN+rVV10 relaxations of a gas in our DFT code, with other functionals' single points, 7 runs (1 to 3 atoms): 29 to 1,851 s each on 8 vCPUs (AMD EPYC).", "r²SCAN+rVV10 relaxations with the treatment undone, in our DFT code (72 atoms): 218 s on 16 vCPUs (AMD EPYC 9755).", "r²SCAN+rVV10 relaxations of the surfaces that products leave behind, in our DFT code, with other functionals' single points (71 atoms): 2,861 s on 16 vCPUs (AMD EPYC).", "HSE06 single points in our DFT code, from r²SCAN+rVV10's states (71 atoms): 132 s on one H200.", "basin hopping on the learned potentials PET-MAD-XS and PET-MAD-S (1.6), 2 runs (76 atoms): 613 to 798 s each on 16 vCPUs (AMD EPYC).", "r²SCAN+rVV10 relaxations of a coverage's candidates in our DFT code, with other functionals' single points, 2 runs (76 atoms): 2,669 to 5,957 s each on 16 vCPUs (AMD EPYC, Intel Xeon 6975P-C).", "relaxations with a learned potential, and not DFT, 3 runs (76 atoms): 1 s each on one shared H100.", "r²SCAN+rVV10 relaxations of the surfaces that products leave behind, in our DFT code, with other functionals' single points (74 atoms): 5,828 s on 32 vCPUs (AMD EPYC).", "HSE06 single points in our DFT code, from r²SCAN+rVV10's states (76 atoms): 129 s on one H100.", "a look for atoms to remove, on the learned potential PET-MAD-S (1.6): 36 s on 32 vCPUs (AMD EPYC 9755)."]}